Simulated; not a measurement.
{"material": "W(110) on ZnTiO₃(0001) (ilmenite structure)", "family": "metal films on oxides and halides", "design": {"metal": "W(110)", "substrate": "ZnTiO3(0001)"}, "interface": "W(110) on ZnTiO₃(0001) (ilmenite structure)", "metal_structure": "bcc", "model": "A clean film on a clean face, at 0 K. It is strained to a common cell with at least six of its atoms to a layer, and never to a smaller one or a multiple of that, even where the two lattices match, so it usually meets the face at many different sites. The work of adhesion is the work to part them, or twice the metal's surface energy if that is less. The contact angle follows from it by the Young–Dupré equation.", "method": "r²SCAN+rVV10 with PAW at 450 eV, in the DFT code. The learned potential PET-MAD searched for the face's reconstruction and the film's placing, and DFT relaxed the lowest that it found, with the ceramic's lower half held and the film's outer layers rigid. There is no dipole correction. Each material's crystal and surface energy, and an insulator's band edges, were calculated once beforehand, and aren't among this design's timed runs.", "check_against_measurements": {"summary": "The work of adhesion was compared with published wetting, mostly read at second hand (Harding 1970, Ogino 1973, Li 1992, Gladkikh 2015, and others). Nearly all is of liquid drops, whose works were divided by 0.78, the median ratio of the liquids' measured tensions to the calculated surface energies. On 46 pairs, changes were 0.73 J/m² off, against 0.84 for predicting none, but changes of substrate alone were no better than predicting none, and Fe, Co and Ni on silica came out about 1 J/m² too low. So the least change is supported only for a change of metal. A single contact angle, fitted to all pairs, does better, at 0.60. Pairs that reacted in the laboratory were left out, though some are allowed here, such as Ti on MgO. The angle was not scored, and the height and the barrier are unchecked. Three pairs that were found later, on Y₂O₃ and BaTiO₃, were missed by 0.4 to 0.6 J/m², and leave those figures nearly as they are. Only 16 of the listed crystals were compared, so the rest are unchecked, as are films of Sb, Bi and compounds.", "properties": {"work of adhesion": {"bar": "missed, with an error in a change of 0.73 J/m² where at most 0.45 was allowed, and 73% of signs right where 80% were needed", "least_change_taken_as_resolved": "0.8 J/m²"}}, "failed": {"a work of adhesion's change between two substrates": "an error in a change of 0.68 J/m², against a bar of 0.45 and 0.60 for predicting no change"}}, "warnings": ["There is no Hubbard U, and no spin unless the metal is a magnet, so electrons that pass to the oxide's cations are poorly described."], "work_of_adhesion_J_per_m2": 1.59, "work_to_part_J_per_m2": 1.59, "work_to_part_before_sides_relax_J_per_m2": 2.09, "work_to_part_by_PET_MAD_J_per_m2": 1.05, "contact_angle_degrees": 126, "metal_surface_energy_J_per_m2": 3.91, "ceramic_surface_energy_mean_of_both_faces_J_per_m2": 0.95, "first_layer_above_highest_ceramic_atom_angstrom": 2.0, "first_layer_to_nearest_ceramic_atom": {"W–Zn": {"least_angstrom": 2.52, "mean_angstrom": 2.74}, "W–O": {"least_angstrom": 2.32, "mean_angstrom": 2.64}, "W–Ti": {"least_angstrom": 3.6, "mean_angstrom": 3.86}}, "in_the_top_angstrom_of_a_cell_of_the_bare_face": "1 Zn and 3 O", "area_angstrom2": 88.7, "film_principal_strains": [0.0047, -0.0391], "angle_as_laid_between_film_shortest_in_plane_bond_and_face_shortest_repeat_degrees": 21.8, "k_mesh": [5, 2, 1], "electron_barrier_with_HSE06_edges_eV": 1.08, "ceramic_HSE06_gap_on_its_mesh_eV": 4.86, "barrier_range_over_the_middle_atoms_eV": 0.4, "barrier_definition": "The bulk's HSE06 conduction edge, lined up on the electrostatic potential at the slab's middle atoms, less the slab's r²SCAN+rVV10 Fermi level. The range is the span of those atoms' line-ups. That span is between single sites of a thin, relaxed slab, and isn't the mean's error. In 173 test designs the innermost atoms alone moved the mean by at most about 0.25 eV.", "bulk_HSE06_and_r2SCAN_edges_seconds_on_16_CPUs": 42, "crystals": ["ZnTiO₃ is indexed in R-3, with a = 5.060 Å, c = 13.821 Å, as DFT relaxed it. It started from the Materials Project's entry mp-14142, which PET-MAD relaxed first."], "structure_relaxed_by_PET_MAD": {"cell_angstrom": [[5.06, 0.0, 0.0], [0.0, 17.527, 0.0], [0.0, 0.0, 27.366]], "elements": ["Zn", "Zn", "Zn", "Zn", "O", "O", "O", "O", "O", "O", "O", "O", "O", "O", "O", "O", "Ti", "Ti", "Ti", "Ti", "Ti", "Ti", "Ti", "Ti", "O", "O", "O", "O", "O", "O", "O", "O", "O", "O", "O", "O", "Zn", "Zn", "Zn", "Zn", "Zn", "Zn", "Zn", "Zn", "O", "O", "O", "O", "O", "O", "O", "O", "O", "O", "O", "O", "Ti", "Ti", "Ti", "Ti", "Ti", "Ti", "Ti", "Ti", "O", "O", "O", "O", "O", "O", "O", "O", "O", "O", "O", "O", "Zn", "Zn", "Zn", "Zn", "W", "W", "W", "W", "W", "W", "W", "W", "W", "W", "W", "W", "W", "W", "W", "W", "W", "W", "W", "W", "W", "W", "W", "W", "W", "W", "W", "W", "W", "W", "W", "W", "W", "W", "W", "W", "W", "W", "W", "W", "W", "W", "W", "W", "W", "W", "W", "W", "W", "W", "W", "W"], "positions_angstrom": [[0.001, 0.003, 5.5], [2.53, 4.385, 5.5], [0.001, 8.767, 5.5], [2.53, 13.149, 5.5], [0.886, 1.63, 5.746], [3.416, 6.012, 5.746], [0.886, 10.393, 5.746], [3.416, 14.775, 5.746], [0.681, 4.337, 5.747], [3.211, 8.719, 5.747], [0.681, 13.1, 5.747], [3.211, 17.482, 5.747], [3.498, 2.807, 5.749], [0.969, 7.189, 5.749], [3.498, 11.571, 5.749], [0.969, 15.952, 5.749], [2.531, 1.464, 6.578], [0.001, 5.846, 6.578], [2.531, 10.228, 6.578], [0.001, 14.61, 6.578], [5.059, 2.924, 7.065], [2.53, 7.306, 7.065], [5.059, 11.687, 7.065], [2.53, 16.069, 7.065], [1.673, 2.784, 7.934], [4.202, 7.166, 7.934], [1.673, 11.547, 7.934], [4.202, 15.929, 7.934], [4.108, 1.545, 7.933], [1.578, 5.926, 7.933], [4.108, 10.308, 7.933], [1.578, 14.69, 7.933], [1.817, 0.059, 7.935], [4.347, 4.441, 7.935], [1.817, 8.822, 7.935], [4.347, 13.204, 7.935], [0.0, 0.0, 8.788], [2.53, 4.382, 8.788], [0.0, 8.764, 8.788], [2.53, 13.145, 8.788], [2.583, 1.497, 9.44], [0.046, 5.818, 9.461], [2.478, 10.205, 9.467], [-0.025, 14.592, 9.461], [3.532, 3.04, 10.495], [0.864, 7.381, 10.479], [3.254, 11.743, 10.486], [0.872, 16.224, 10.288], [0.807, 1.462, 10.406], [3.341, 5.798, 10.46], [0.665, 10.143, 10.485], [3.197, 14.438, 10.376], [1.095, 4.322, 10.46], [3.45, 8.659, 10.457], [0.776, 13.006, 10.471], [3.536, 17.511, 10.341], [5.223, 2.926, 11.346], [2.544, 7.274, 11.351], [4.905, 11.655, 11.374], [2.557, 16.075, 11.161], [5.148, 17.508, 11.614], [2.722, 4.368, 11.717], [5.034, 8.74, 11.692], [2.337, 13.161, 11.702], [4.345, 4.198, 12.708], [1.574, 8.481, 12.731], [3.899, 12.835, 12.802], [1.754, 17.371, 12.424], [1.772, 3.084, 12.714], [4.079, 7.434, 12.716], [1.338, 11.815, 12.709], [4.116, 16.162, 12.367], [4.677, 1.526, 12.741], [2.037, 5.859, 12.736], [4.301, 10.159, 12.718], [1.701, 14.687, 12.457], [2.713, 1.405, 12.972], [5.2, 5.905, 12.963], [2.395, 10.237, 12.975], [4.881, 14.646, 13.157], [7.19, 3.114, 15.014], [4.889, 1.708, 14.96], [7.658, 0.387, 15.332], [6.958, 5.84, 15.002], [4.514, 4.412, 15.042], [6.633, 8.558, 15.0], [4.222, 7.247, 15.028], [6.315, 11.327, 15.109], [9.068, 9.952, 15.049], [5.959, 13.94, 15.337], [8.684, 12.644, 14.994], [5.418, 16.608, 15.281], [8.181, 15.296, 15.272], [8.695, 2.482, 17.328], [6.361, 1.16, 17.397], [4.064, -0.206, 17.421], [8.315, 5.164, 17.296], [5.962, 3.818, 17.295], [7.96, 7.87, 17.298], [5.607, 6.516, 17.291], [7.611, 10.561, 17.318], [5.263, 9.213, 17.314], [7.235, 13.229, 17.425], [4.879, 11.895, 17.352], [6.792, 15.951, 17.451], [4.47, 14.584, 17.416], [7.374, 3.144, 19.63], [5.039, 1.796, 19.63], [7.763, 0.448, 19.63], [6.985, 5.84, 19.63], [4.649, 4.492, 19.63], [6.595, 8.537, 19.63], [4.26, 7.189, 19.63], [6.206, 11.233, 19.63], [8.931, 9.885, 19.63], [5.817, 13.93, 19.63], [8.541, 12.582, 19.63], [5.428, 16.626, 19.63], [8.152, 15.278, 19.63], [8.736, 2.47, 21.866], [6.401, 1.122, 21.866], [4.066, -0.227, 21.866], [8.347, 5.166, 21.866], [6.012, 3.818, 21.866], [7.958, 7.863, 21.866], [5.622, 6.515, 21.866], [7.568, 10.559, 21.866], [5.233, 9.211, 21.866], [7.179, 13.256, 21.866], [4.844, 11.908, 21.866], [6.79, 15.952, 21.866], [4.455, 14.604, 21.866]]}, "structure_relaxed_by_DFT": {"cell_angstrom": [[5.06, 0.0, 0.0], [0.0, 17.527, 0.0], [0.0, 0.0, 27.366]], "elements": ["Zn", "Zn", "Zn", "Zn", "O", "O", "O", "O", "O", "O", "O", "O", "O", "O", "O", "O", "Ti", "Ti", "Ti", "Ti", "Ti", "Ti", "Ti", "Ti", "O", "O", "O", "O", "O", "O", "O", "O", "O", "O", "O", "O", "Zn", "Zn", "Zn", "Zn", "Zn", "Zn", "Zn", "Zn", "O", "O", "O", "O", "O", "O", "O", "O", "O", "O", "O", "O", "Ti", "Ti", "Ti", "Ti", "Ti", "Ti", "Ti", "Ti", "O", "O", "O", "O", "O", "O", "O", "O", "O", "O", "O", "O", "Zn", "Zn", "Zn", "Zn", "W", "W", "W", "W", "W", "W", "W", "W", "W", "W", "W", "W", "W", "W", "W", "W", "W", "W", "W", "W", "W", "W", "W", "W", "W", "W", "W", "W", "W", "W", "W", "W", "W", "W", "W", "W", "W", "W", "W", "W", "W", "W", "W", "W", "W", "W", "W", "W", "W", "W", "W", "W"], "positions_angstrom": [[0.001, 0.003, 5.5], [2.53, 4.385, 5.5], [0.001, 8.767, 5.5], [2.53, 13.149, 5.5], [0.886, 1.63, 5.746], [3.416, 6.012, 5.746], [0.886, 10.393, 5.746], [3.416, 14.775, 5.746], [0.681, 4.337, 5.747], [3.211, 8.719, 5.747], [0.681, 13.1, 5.747], [3.211, 17.482, 5.747], [3.498, 2.807, 5.749], [0.969, 7.189, 5.749], [3.498, 11.571, 5.749], [0.969, 15.952, 5.749], [2.531, 1.464, 6.578], [0.001, 5.846, 6.578], [2.531, 10.228, 6.578], [0.001, 14.61, 6.578], [5.059, 2.924, 7.065], [2.53, 7.306, 7.065], [5.059, 11.687, 7.065], [2.53, 16.069, 7.065], [1.673, 2.784, 7.934], [4.202, 7.166, 7.934], [1.673, 11.547, 7.934], [4.202, 15.929, 7.934], [4.108, 1.545, 7.933], [1.578, 5.926, 7.933], [4.108, 10.308, 7.933], [1.578, 14.69, 7.933], [1.817, 0.059, 7.935], [4.347, 4.441, 7.935], [1.817, 8.822, 7.935], [4.347, 13.204, 7.935], [0.0, 0.0, 8.788], [2.53, 4.382, 8.788], [0.0, 8.764, 8.788], [2.53, 13.145, 8.788], [2.577, 1.504, 9.484], [0.038, 5.815, 9.506], [2.467, 10.194, 9.514], [-0.029, 14.59, 9.502], [3.513, 3.054, 10.441], [0.855, 7.405, 10.426], [3.256, 11.774, 10.421], [0.864, 16.228, 10.245], [0.766, 1.444, 10.345], [3.307, 5.789, 10.408], [0.656, 10.136, 10.443], [3.194, 14.453, 10.336], [1.085, 4.314, 10.408], [3.456, 8.655, 10.414], [0.797, 12.996, 10.42], [3.518, 17.499, 10.308], [5.206, 2.934, 11.298], [2.536, 7.278, 11.305], [4.906, 11.649, 11.333], [2.532, 16.064, 11.147], [5.117, 17.521, 11.594], [2.701, 4.376, 11.726], [5.035, 8.733, 11.717], [2.345, 13.143, 11.685], [4.344, 4.207, 12.621], [1.592, 8.488, 12.668], [3.926, 12.853, 12.717], [1.715, 17.361, 12.39], [1.744, 3.066, 12.63], [4.071, 7.42, 12.652], [1.351, 11.805, 12.658], [4.099, 16.169, 12.342], [4.657, 1.519, 12.684], [2.021, 5.867, 12.69], [4.289, 10.188, 12.636], [1.695, 14.686, 12.391], [2.691, 1.403, 12.978], [5.19, 5.898, 13.017], [2.402, 10.23, 13.015], [4.878, 14.627, 13.116], [7.243, 3.111, 15.056], [4.929, 1.716, 14.984], [7.696, 0.397, 15.3], [6.974, 5.829, 15.03], [4.546, 4.427, 15.091], [6.626, 8.563, 15.04], [4.228, 7.243, 15.068], [6.27, 11.331, 15.087], [9.049, 9.941, 15.082], [5.918, 13.944, 15.312], [8.649, 12.639, 15.038], [5.427, 16.6, 15.22], [8.16, 15.302, 15.213], [8.71, 2.474, 17.317], [6.369, 1.141, 17.366], [4.072, -0.22, 17.381], [8.322, 5.16, 17.292], [5.979, 3.814, 17.287], [7.958, 7.865, 17.288], [5.614, 6.512, 17.288], [7.598, 10.56, 17.302], [5.259, 9.211, 17.299], [7.223, 13.228, 17.388], [4.865, 11.896, 17.331], [6.792, 15.949, 17.403], [4.46, 14.592, 17.383], [7.374, 3.14, 19.606], [5.039, 1.792, 19.606], [7.764, 0.444, 19.606], [6.985, 5.837, 19.606], [4.65, 4.489, 19.606], [6.596, 8.533, 19.606], [4.261, 7.185, 19.606], [6.207, 11.23, 19.606], [8.931, 9.882, 19.606], [5.818, 13.926, 19.606], [8.542, 12.578, 19.606], [5.428, 16.623, 19.606], [8.153, 15.275, 19.606], [8.737, 2.466, 21.841], [6.401, 1.118, 21.841], [4.066, -0.23, 21.841], [8.347, 5.163, 21.841], [6.012, 3.814, 21.841], [7.958, 7.859, 21.841], [5.623, 6.511, 21.841], [7.569, 10.556, 21.841], [5.234, 9.208, 21.841], [7.18, 13.252, 21.841], [4.845, 11.904, 21.841], [6.791, 15.949, 21.841], [4.455, 14.6, 21.841]]}, "notes_on_the_results": {"warnings": ["The ceramic's highest atom, from which the height is taken, is one Zn that stands 0.33 Å higher than the top of the bare face. It needn't have risen alone."]}, "run_times": ["search of a film's placings with PET-MAD (132 atoms): 110 s on 16 vCPUs (AMD EPYC).", "r²SCAN+rVV10 relaxation of a slab, 5 runs (52 to 132 atoms): 41 to 532 s each on 16 vCPUs (AMD EPYC, Intel Xeon).", "r²SCAN+rVV10 levels of a slab (132 atoms): 160 s on 16 vCPUs (Intel Xeon)."]}